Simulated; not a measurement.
{"formula": "Hf5Al2C3", "space_group": "R-3m", "property": "electric field gradients and quadrupole couplings", "method": {"name": "r²SCAN", "program": "dft", "known_error": "In our tests on 74 crystals, 83 quadrupole couplings of various elements lay typically 10% from the measured ones, and within 25% four times in five, though small ones can be far off."}, "notes": ["The gradients are for atoms at rest. Vzz is the tensor's principal value of largest size. A coupling is the size of eQVzz/h, for the isotope's tabulated quadrupole moment Q (Stone, IAEA, INDC(NDS)-0833, 2021). A site's number counts its element's sites in the structure's order.", "Spin–orbit coupling is left out, which can move the gradients at and beside Hf. In our tests it moved some heavy elements' by next to nothing, and Bi's in Bi₂Se₃ by over half."], "structure": {"cell": {"a": 3.275, "c": 50.915}, "sites": [["Hf", "3a", 0, 0, 0], ["Hf", "6c", 0, 0, 0.1912], ["Hf", "6c", 0, 0, 0.283], ["Al", "6c", 0, 0, 0.0964], ["C", "3b", 0, 0, 0.5], ["C", "6c", 0, 0, 0.3606]], "relaxed_in": "r²SCAN", "starting_structure": "a calculated one, made by putting other elements into a structure from the Materials Project or the Crystallography Open Database and relaxing it with the learned potential PET-OMat"}, "values": {"sites": {"Hf1": {"Vzz_1e21_V_per_m2": -1.38, "asymmetry": 0.0, "isotope": "177Hf", "quadrupole_coupling_size_MHz": 113, "highest_NQR_line_MHz": 24.1}, "Hf2": {"Vzz_1e21_V_per_m2": 9.1, "asymmetry": 0.0, "isotope": "177Hf", "quadrupole_coupling_size_MHz": 741, "highest_NQR_line_MHz": 159}, "Hf3": {"Vzz_1e21_V_per_m2": 11.5, "asymmetry": 0.0, "isotope": "177Hf", "quadrupole_coupling_size_MHz": 937, "highest_NQR_line_MHz": 201}, "Al": {"Vzz_1e21_V_per_m2": -5.14, "asymmetry": 0.0, "Vzz_axis": "along c", "isotope": "27Al", "quadrupole_coupling_size_MHz": 18.2, "highest_NQR_line_MHz": 5.46}, "C1": {"Vzz_1e21_V_per_m2": 0.29, "asymmetry": 0.0}, "C2": {"Vzz_1e21_V_per_m2": 0.55, "asymmetry": 0.0}}}, "ground_state": {"method": "r²SCAN", "program": "dft", "energy_above_hull_meV_per_atom": 10, "magnetic_order": "none"}, "notes_on_the_results": {"notes": ["By Löwdin's projections, Al's p orbital along the axis of Vzz holds 1.05 electrons, and the two across it 0.65 each on average. These counts move charge from anions to cations, so they compare only between sites with like neighbours, and to about 0.03 electron. In our tests such counts followed large changes of a gradient, but not always those of about 10%.", "At Hf1, Hf2, Hf3, C1 and C2, a coarser mesh of k-points may change the gradient by up to a quarter, or by 0.04 × 10²¹ V/m² where it is small."]}, "run_times": {"this_property": ["r²SCAN single point with electric field gradients, 2 runs (10 atoms): 12 s (1,323 k-points) and 21 s (2,704 k-points) on 16 vCPUs (AMD EPYC).", "r²SCAN single point (10 atoms, 625 k-points): 26 s on 4 vCPUs (AMD EPYC).", "Together these used 11 vCPU-minutes."]}}